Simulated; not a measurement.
{"formula": "PtAg6Au8", "space_group": "R-3", "property": "plasma frequency and Fermi velocity", "method": {"name": "r²SCAN", "program": "The DFT code and BoltzTraP2 26.3.1", "known_error": "In our tests on 28 metals, its plasma frequencies missed the measured ones by 13% in the median and were mostly too high, most of all in the magnets Fe and FeSn, at 1.7 and 2.6 times the measured."}, "notes": ["BoltzTraP2 interpolated the bands from 2940 irreducible k-points. The sums over the Fermi surface are at 300 K, without spin–orbit coupling. The plasma frequency is Drude's, unscreened. All electrons are taken to have one mean free path λ, which isn't calculated. Correlations that make electrons heavier are left out."], "structure": {"cell": {"a": 7.224, "c": 17.584}, "sites": [["Pt", "3a", 0, 0, 0], ["Ag", "18f", 0.0206, 0.2448, 0.7081], ["Au", "6c", 0, 0, 0.4195], ["Au", "18f", 0.0545, 0.8027, 0.1326]], "relaxed_in": "r²SCAN", "starting_structure": "a calculated one from the Alexandria database"}, "values": {"plasma_frequency_eV": 5.36, "rms_fermi_velocity_1e5_m_per_s": 8.55, "resistivity_times_mean_free_path_1e-16_ohm_m2": 15.8, "lowest_plasma_frequency_eV": 5.06, "highest_plasma_frequency_eV": 5.5, "resistivity_times_mean_free_path_along_best_axis_1e-16_ohm_m2": 15.4, "resistivity_times_mean_free_path_along_worst_axis_1e-16_ohm_m2": 16.6}, "ground_state": {"method": "r²SCAN", "program": "dft", "energy_above_hull_meV_per_atom": 64, "magnetic_order": "none"}, "notes_on_the_results": {"notes": ["The plasma frequency is 5.50 eV in the ab plane and 5.06 along c, with a root mean square of 5.36. On their own k-mesh, these sums have 0.27 states per eV and atom at the Fermi level.", "The resistivity times λ is 15.4 × 10⁻¹⁶ Ω m² in the ab plane and 16.6 along c, with a harmonic mean of 15.8."]}, "run_times": {"this_property": ["r²SCAN single point with band energies, 14 runs (15 atoms, 6×6×6 k-mesh): from 17 s (bands at 56 k-points) to 94 s (bands at 320 k-points) on 16 vCPUs, summing to 11 min.", "BoltzTraP2, band interpolation and Boltzmann transport, 5 runs (15 atoms): from 13 s (5 bands, 56 irreducible k-points) to 68 s (6 bands, 2,940 irreducible k-points) on 4 vCPUs (AMD EPYC), summing to 2.3 min.", "Together these used 3.2 vCPU-hours."]}}